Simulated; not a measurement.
{"formula": "Y3Pt5", "space_group": "Cmmm", "property": "electric field gradients and quadrupole couplings", "method": {"name": "r²SCAN", "program": "dft", "known_error": "These runs use's own PAW data, which differ from the ground state's."}, "notes": ["The gradients are for atoms at rest. Vzz is the tensor's principal value of largest size. A site's number counts its element's sites in the structure's order.", "Spin–orbit coupling is left out, which can move the gradients at and beside Pt. In our tests it moved some heavy elements' by next to nothing, and Bi's in Bi₂Se₃ by over half."], "caution": "Some of these results are doubtful; see the notes after them.", "structure": {"cell": {"a": 7.258, "b": 8.922, "c": 4.801}, "sites": [["Y", "2a", 0, 0, 0], ["Y", "4j", 0, 0.2946, 0.5], ["Pt", "2b", 0.5, 0, 0], ["Pt", "4e", 0.25, 0.25, 0], ["Pt", "4h", 0.2028, 0, 0.5]], "relaxed_in": "r²SCAN", "starting_structure": "a calculated one from the Alexandria database"}, "values": {"sites": {"Y1": {"Vzz_1e21_V_per_m2": -8.73, "asymmetry": 0.87}, "Y2": {"Vzz_1e21_V_per_m2": -0.47, "asymmetry": 0.13}, "Pt1": {"Vzz_1e21_V_per_m2": 20.6, "asymmetry": 0.3, "Vzz_axis": "along c"}, "Pt2": {"Vzz_1e21_V_per_m2": -29.2, "asymmetry": 0.65, "Vzz_axis": "towards a neighbouring Pt"}, "Pt3": {"Vzz_1e21_V_per_m2": 16.3, "asymmetry": 0.37, "Vzz_axis": "along b"}}}, "ground_state": {"method": "r²SCAN", "program": "dft", "energy_above_hull_meV_per_atom": 107, "magnetic_order": "none"}, "notes_on_the_results": {"notes": ["By Löwdin's projections in the DFT code, Pt1's d orbitals hold 9.05 electrons, and dxy + dx²−y² − (dxz + dyz)/2 − dz² is −0.07, with z along the axis of Vzz; Pt2's d orbitals hold 9.09 electrons, and dxy + dx²−y² − (dxz + dyz)/2 − dz² is +0.02, with z along the axis of Vzz; Pt3's d orbitals hold 9.08 electrons, and dxy + dx²−y² − (dxz + dyz)/2 − dz² is +0.03, with z along the axis of Vzz. These counts move charge from anions to cations, so they compare only between sites with like neighbours, and to about 0.03 electron. A positive imbalance makes Vzz more positive, but uneven p orbitals, which aren't counted, often outweigh it.", "The gradient at Pt1, Pt2 and Pt3 is what is left of large parts that cancel.", "At Y1 and Y2, a coarser mesh of k-points may change the gradient by up to a quarter, or by 0.04 × 10²¹ V/m² where it is small.", "We haven't compared a gradient at Pt1, Pt2 and Pt3 with measurement, so the known error doesn't cover it.", "Where the asymmetry is near 1, Vzz's sign and axis say little.", "The remaining notes are on the crystal's structure and ground state.", "Another structure of this formula, one from Alexandria in space group Cmcm, lies 98 meV per atom below the crystal."]}, "run_times": {"this_property": ["r²SCAN single point with electric field gradients (8 atoms, 2,548 k-points): 1.7 min on 4 vCPUs (Intel Xeon).", "r²SCAN single point with electric field gradients on a coarser k-mesh as a check (8 atoms, 1,296 k-points): 82 s on 4 vCPUs (Intel Xeon).", "r²SCAN single point (8 atoms, 588 k-points): 55 s on 4 vCPUs (Intel Xeon).", "Together these used 16 vCPU-minutes."]}}